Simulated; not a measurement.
{"formula": "Sc6Ru5Ga", "space_group": "Immm", "property": "relaxed structure and formation energy", "method": {"name": "r²SCAN", "program": "dft", "known_error": "On alloys and other crystals with few anions or none in our tests, it missed measured formation enthalpies by 0.05 eV per atom and volumes by 1.5% on average. Its competing phases and elements may have used any of our builds. Put on one zero, their energies agreed within 0.13 meV per atom in nine of ten, but about one magnetic run in fifty ended in another state."}, "notes": ["A learned potential took the relaxation's first steps, and DFT finished it. No distortion of lower symmetry was looked for, except any that an order of spins or orbitals brings, so the crystal may be unstable against one.", "The hull is built from a list of measured and predicted phases of these elements, in the same method. Most of those were relaxed by a learned potential and then loosely by DFT, which in a few left the potential's cell as it was.", "In our tests the cohesive energies of 22 transition metals missed by 0.4 eV per atom on average, and a compound carries its elements' errors in proportion.", "The states at the Fermi level are averaged over about 0.1 eV.", "A label such as Sc1 counts that element's sites, in the structure's order.", "The formation energy is relative to hcp Sc (ferromagnetic in r²SCAN, unlike the real metal; the moments lower that metal by about 40 meV per Sc atom), hcp Ru and α-Ga.", "Our list of phases has no other structure of this formula, so none was compared."], "structure": {"cell": {"a": 4.54, "b": 6.467, "c": 13.579}, "sites": [["Sc", "4g", 0, 0.236, 0], ["Sc", "8l", 0, 0.257, 0.3286], ["Ru", "2b", 0, 0.5, 0.5], ["Ru", "4i", 0, 0, 0.1674], ["Ru", "4j", 0.5, 0, 0.338], ["Ga", "2c", 0.5, 0.5, 0]], "relaxed_in": "r²SCAN", "before_relaxation": {"source": "a calculated one from the Alexandria database", "space_group": "Immm", "cell": {"a": 4.557, "b": 6.525, "c": 13.625}, "sites": [["Sc", "4g", 0, 0.2357, 0], ["Sc", "8l", 0, 0.2571, 0.3284], ["Ru", "2b", 0, 0.5, 0.5], ["Ru", "4i", 0, 0, 0.1675], ["Ru", "4j", 0.5, 0, 0.3382], ["Ga", "2c", 0.5, 0.5, 0]]}}, "values": {"formation_energy_eV_per_atom": -0.642, "energy_above_hull_meV_per_atom": 0, "cohesive_energy_eV_per_atom": 5.52, "band_gap_eV": 0.0, "states_at_fermi_level_per_eV_per_atom": 0.36, "unenhanced_sommerfeld_coefficient_mJ_per_K2_per_mol_of_atoms": 0.85, "density_g_per_cm3": 7.04, "volume_Å3_per_atom": 16.61, "magnetic_order": "none", "dimensions_of_bonding": 3, "is_polar": false, "nearest_neighbours_Å": {"Sc–Ru": 2.74, "Sc–Ga": 2.84}, "neighbours": {"Sc1": "6 Ru (4 at 2.74 and 2 at 2.79 Å), 2 Ga at 2.84 Å and 6 Sc (1 at 3.05, 4 at 3.25 and 1 at 3.42 Å)", "Sc2": "7 Ru at 2.75 to 2.82 Å, 1 Ga at 2.86 Å and 6 Sc at 3.12 to 3.32 Å", "Ru1": "8 Sc (4 at 2.74 and 4 at 2.81 Å), 4 Ru at 3.21 Å and 2 Ga at 3.23 Å", "Ru2": "8 Sc (2 at 2.74, 2 at 2.75 and 4 at 2.76 Å) and 6 Ru (2 at 3.21, 2 at 3.23 and 2 at 3.24 Å)", "Ru3": "8 Sc (2 at 2.75, 2 at 2.79 and 4 at 2.82 Å), 2 Ga at 3.16 Å and 4 Ru (2 at 3.23 and 2 at 3.24 Å)", "Ga": "8 Sc (4 at 2.84 and 4 at 2.86 Å) and 6 Ru (4 at 3.16 and 2 at 3.23 Å)"}, "lowest_mixture_of_other_formulas": [{"formula": "Sc4Ru3Ga", "space_group": "R-3m", "share_of_atoms": 0.667, "formation_energy_eV_per_atom": -0.653, "structure_is_from": "Alexandria"}, {"formula": "ScRu", "space_group": "Pm-3m", "share_of_atoms": 0.333, "formation_energy_eV_per_atom": -0.559, "structure_is_from": "the Materials Project"}], "energy_above_that_mixture_meV_per_atom": -20}, "notes_on_the_results": {"notes": ["The relaxed crystal is itself among the listed phases, one from Alexandria.", "No lower state came from starting with parallel spins."]}, "run_times": {"relaxation_and_ground_state": ["The learned potential PET-MAD, first guess at the structure, which DFT may not use (12 atoms): 21 s on 4 vCPUs (AMD EPYC).", "r²SCAN single point, 4 runs (12 atoms): from 12 s (160 k-points, light settings) to 20 s (160 k-points, spin-polarised, light settings) on 4 vCPUs (AMD EPYC), summing to 67 s.", "r²SCAN single point (12 atoms, 480 k-points): 11 s on 16 vCPUs (AMD EPYC).", "r²SCAN relaxation, 2 runs (12 atoms): 12 s (192 k-points, 5 steps) and 17 s (480 k-points, 4 steps) on 16 vCPUs (AMD EPYC).", "r²SCAN single point with band energies (12 atoms, 240 k-points, bands at 193 k-points): 17 s on 16 vCPUs (AMD EPYC).", "Together these used 21 vCPU-minutes."]}}